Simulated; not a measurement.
{"formula": "TiMnIr6", "space_group": "P4/mmm", "property": "magnetocrystalline anisotropy and orbital moments", "method": {"name": "r²SCAN with spin–orbit coupling, in the projected form, by second variation, summed by tetrahedra", "program": "dft", "known_error": "On 20 ferromagnetic metals in our tests, given their measured structures and orders, it had the measured easy direction for 16 and the anisotropy constant within a factor of two for 10, but another order can reverse its sign. r²SCAN has no unique form for spins that can tilt. On 60 random magnets with small cells, in the DFT code but with smearing, older PAW data and coarser k-meshes, the spin–orbit part in its multicollinear form, which we trust less, differed from the projected form's by a median of 21%, and had the other sign for 6. In the projected form, second variation came within 10% of self-consistent runs for 56 of the 58 of those that had both."}, "notes": ["With so heavy an element, second variation can be a third off a self-consistent result.", "The anisotropy is for 0 K, and includes the dipolar energy. We haven't tested the orbital moments against measurements.", "The remaining notes are on the crystal's structure and ground state.", "r²SCAN can give a metal moments that are too large, or that the real one lacks, and can choose the wrong order."], "structure": {"cell": {"a": 5.43, "c": 3.832}, "sites": [["Ti", "1a", 0, 0, 0], ["Mn", "1c", 0.5, 0.5, 0], ["Ir", "2f", 0, 0.5, 0], ["Ir", "4k", 0.2526, 0.2526, 0.5]], "relaxed_in": "r²SCAN", "starting_structure": "a calculated one from the Alexandria database"}, "values": {"anisotropy_constant_MJ_per_m3": -8.56, "anisotropy_energy_meV_per_magnetic_atom": -6.0, "easy_plane_at_right_angles_to": "c", "direction_is_clear_of_the_k_point_error": true, "orbital_moments_μB": {"spins along c": {"Mn": 0.069}, "spins along a": {"Mn": 0.068}}}, "ground_state": {"method": "r²SCAN", "program": "dft", "energy_above_hull_meV_per_atom": 20, "magnetic_order": "antiferromagnetic"}, "notes_on_the_results": {"notes": ["In the calculated order, spins are parallel out to 3.83 Å, and opposed in all of the Mn–Mn pairs at 5.43 Å and in all at 6.65 Å. The real crystal's pattern can be another.", "Spin–orbit coupling is added to the collinear state by second variation. In r²SCAN the spin moments within atomic spheres are Mn ±3.49 μB.", "The spins lie in the plane at right angles to c. Along c they cost 6.04 meV per magnetic atom more, so K = −8.56 MJ/m³, to within about 0.94 from the k-points and how they are summed.", "In meV per magnetic atom, the energy along a less that along c is made of −4.75 from spin–orbit coupling in second variation with smearing, −1.33 from removing the smearing and +0.04 from the dipolar fields between the atoms (without a sample's shape). Half the change in each element's spin–orbit energy is Ti +0.06, Mn +0.00, Ir −2.63. That splits what two elements cause together equally between them, and would add up to the first part if second order were exact. Here the shares add up to −2.58, which is far from it, so they are at best a rough guide to which element causes the anisotropy.", "Orbital moments are means over a site's atoms, projected on orthogonalised (Löwdin) atomic orbitals, in second variation, and positive where parallel to the atom's spin.", "The dipolar part is summed over the spin density of the run without spin–orbit coupling. It leaves out each atom's field on itself, taking an atom to be all the points that lie nearest to it.", "In its projected form, r²SCAN sees the spin density only along the direction that is being tested, so a tilt of the spins away from that direction has no exchange field.", "The finest k-mesh has 6,750 points. The directions' energies are summed on it by tetrahedra, which have no smearing but converge more slowly with the k-mesh. The density, the spin and orbital moments and the elements' shares have a Gaussian smearing of 0.1 eV. The PAW data and the cutoff, of 627 eV, are the defaults of the DFT code."]}, "run_times": {"this_property": ["r²SCAN single point (16 atoms, 250 k-points, spin-polarised): 40 s on 8 vCPUs (Intel Xeon).", "NumPy and SciPy, dipolar sum over the spin density: 9 s on 8 vCPUs (Intel Xeon).", "r²SCAN single point with force-theorem magnetic anisotropy, continued from the converged state, 2 runs (16 atoms, 250 k-points, spin-polarised): 6.5 min (2,000-point k-mesh for the non-self-consistent bands) and 15 min (6,750-point k-mesh for the non-self-consistent bands) on 8 vCPUs (Intel Xeon).", "Together these used 3.0 vCPU-hours."]}}